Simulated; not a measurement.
{"formula": "MnPd3", "space_group": "P6_3/mmc", "property": "magnetic moments under pressure", "method": {"name": "r²SCAN, from cells of slightly less and more volume with the shape and atoms relaxed, at 0 K", "program": "dft", "known_error": "In our tests of r²SCAN on three strongly magnetic metals, the net moment's fall with pressure was within 12% of the measured one in two of them, but three times too small in YFe₂, and in 29 crystals whose d ln m/d ln V was 1 or more, another meta-GGA found no magnetic order in half, and typically differed by a factor of two in the rest."}, "notes": ["The remaining notes are on the crystal's structure and ground state.", "r²SCAN can give a metal moments that are too large, or that the real one lacks, and can choose the wrong order."], "values": {"log_moment_slope_with_log_volume": 0.11, "hydrostatic_bulk_modulus_GPa": 161}, "structure": {"cell": {"a": 5.539, "c": 4.493}, "sites": [["Mn", "2c", "1/3", "2/3", 0.25], ["Pd", "6h", 0.8326, 0.6652, 0.25]], "relaxed_in": "r²SCAN", "starting_structure": "a calculated one from the Alexandria database"}, "ground_state": {"method": "r²SCAN", "program": "dft", "energy_above_hull_meV_per_atom": 23, "magnetic_order": "ferromagnetic"}, "notes_on_the_results": {"notes": ["With 2% less and more volume (steps of 0.02 in ln V), and the shape and atoms relaxed, in the same magnetic order, the pressure changes by +3.38 and −3.04 GPa, which is a bulk modulus of 161 GPa. Each 1% of volume changes a by 0.33% and c by 0.33%.", "The integral of the spin density's size, which is 1.32 μB per atom, changes by −0.23% when squeezed and by +0.20% when stretched, so d ln m/d ln V is 0.11. The net moment changes by −0.013 and +0.012 μB per formula unit.", "The remaining notes are on the crystal's structure and ground state.", "The crystal lies 23 meV per atom above another structure of this formula, a measured one (COD 1523902) in space group I4/mmm."]}, "run_times": {"this_property": ["r²SCAN relaxation in a fixed cell, 7 runs (8 atoms, 891 k-points, spin-polarised): from 11 s (1 step) to 16 s (3 steps) on 16 vCPUs (AMD EPYC), summing to 89 s."]}}